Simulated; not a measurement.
{"formula": "Mg2Co3Sn", "space_group": "R-3m", "property": "magnetic ground state among collinear orders", "method": {"name": "r²SCAN", "program": "dft", "known_error": "On metals of V to Ni other than oxides and halides in our tests, it told rightly whether a magnet has a net moment or is an antiferromagnet in 82 of 96, made strong magnets' net moments 14% too large on average, and gave moments to 13 of 22 that have no magnetic order. Its competing phases and elements may have used any of our builds. Put on one zero, their energies agreed within 0.13 meV per atom in nine of ten, but about one magnetic run in fifty ended in another state."}, "notes": ["The moments are spins alone, and a site's is that within a sphere whose radius is about 0.4 of its atom's shortest bond.", "The values with spin–orbit coupling rest on a further run, with no atom moved and the spins started along c. All the others leave it out.", "The polarisation is averaged over about 0.1 eV.", "Moments that are too large can reverse the polarisation's sign, as they do in iron.", "r²SCAN puts the magnetic metals Cr, Fe and Co too low in energy beside many of their compounds, so one that has been made can seem unstable, most of all where that element is among its competing phases.", "In our tests r²SCAN made most magnetic metals' net moments too large, a few by over half. A weak moment can be several times too large, and even a large one may not be real."], "caution": "Some of these results are doubtful; see the notes after them.", "values": {"magnetic_order": "ferromagnetic", "kind_of_order_is_decided_in_this_method": true, "net_moment_μB_per_formula_unit": 4.85, "magnetisation_T": 0.61, "site_moments_μB": {"Mg": -0.06, "Co": 1.78}, "spin_polarisation_at_fermi_level_percent": 9, "with_spin_orbit": {"sizes_of_spin_moments_μB": {"Co": 1.79}, "net_spin_moment_μB_per_formula_unit": 4.89}, "without_it_on_the_same_k_points": {"sizes_of_spin_moments_μB": {"Co": 1.79}, "net_spin_moment_μB_per_formula_unit": 4.9}, "list_of_orders": [{"order": "parallel spins", "energy_meV_per_magnetic_atom": 0}, {"order": "spins opposed in none of the Co–Co pairs at 2.51 Å and half at 4.51 Å", "energy_meV_per_magnetic_atom": 14.6}, {"order": "spins opposed in none of the Co–Co pairs at 2.51 Å and all at 4.51 Å", "energy_meV_per_magnetic_atom": 18.2}, {"order": "spins opposed in 1/3 of the Co–Co pairs at 2.51 Å and 2/3 at 4.51 Å", "energy_meV_per_magnetic_atom": 113}]}, "structure": {"cell": {"a": 5.023, "c": 12.788}, "sites": [["Mg", "6c", 0, 0, 0.386], ["Co", "9d", 0.5, 0, 0.5], ["Sn", "3a", 0, 0, 0]], "relaxed_in": "r²SCAN", "starting_structure": "a guess, made by putting other elements into a known structure and scaling its cell"}, "ground_state": {"method": "r²SCAN", "program": "dft", "energy_above_hull_meV_per_atom": 134}, "notes_on_the_results": {"notes": ["By their coarse meshes of k-points, the list's energies can be several meV off.", "This is the lowest state found from ten collinear starts. The list's distances and energies, per Co, are from rougher runs with fewer k-points, on the structure relaxed from parallel spins. With the two compared states relaxed and with the full k-points, the best other state of short period (spins opposed in none of the pairs at 2.51 Å and all at 4.51 Å) lies 13.3 meV per Co higher. An order that turns over less often, as with two layers up and two down, or unevenly, as with one spin in four, lies closer to parallel spins, at +10.4 meV per Co with the full k-points, but isn't counted as the best other state. The list leaves out further states, from +131 up."]}}